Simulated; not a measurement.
{"formula": "Cs2LiCeI6", "space_group": "Fm-3m", "property": "refractive index and optical absorption", "method": {"name": "r²SCAN+U by independent particles, moved to HSE06's gap, without excitons, local fields, phonons or spin–orbit coupling", "program": "dft", "known_error": "We have no test on magnets, and in our tests on 54 other crystals with direct gaps over 1.2 eV, it missed the refractive index measured below the gap by 3% on average."}, "notes": ["In a magnet one shift for all transitions is crude, and those within an ion's own shell, which colour many such crystals, are missing. If p, d or f levels of I form a band edge, spin–orbit coupling mixes them, which can brighten a weak or forbidden transition, though not one that parity forbids. r²SCAN+U misplaces the f levels of Ce, so the transitions from or to them are unreliable.", "Spin–orbit coupling, which is left out, splits a partly filled f shell, and may change the gap and this spectrum markedly.", "The onsets share the error of HSE06's gap. We have no test on such magnets, and in our tests on 44 magnetic insulators of 3d metals HSE06 missed the measured gap by 0.7 eV on average.", "The remaining notes are on the crystal's structure and ground state.", "In our tests on UO₂, CeO₂ and CeF₃, the gap in r²SCAN+U was about 1 to 3 eV too narrow (against the measured gaps in Chen and Kaltsoyannis, J. Phys. Chem. C 126, 11426, 2022; Lukens et al., Chemical Science, 2023; and Itoh et al., Journal of Luminescence, 2009).", "r²SCAN+U can choose the wrong magnetic order, or give one to a crystal that really has none."], "caution": "The crystal's structure or ground state is in some doubt; see the notes after the results.", "values": {"refractive_index_at_long_wavelengths": 1.8, "electronic_permittivity": 3.23, "refractive_index_at_589_nm": 1.84, "abbe_number": 31, "onset_of_direct_absorption_at_1_per_μm_eV": 4.55, "onset_above_band_gap_eV": 0.51, "onset_of_direct_absorption_at_10_per_μm_eV": 5.81, "direct_absorption_at_589_nm_per_μm": 0, "efficiency_of_an_ideal_solar_cell_0.5_μm_thick_by_direct_absorption_percent": 0.0}, "structure": {"cell": {"a": 12.201}, "sites": [["Cs", "8c", 0.25, 0.25, 0.25], ["Li", "4a", 0, 0, 0], ["Ce", "4b", 0.5, 0.5, 0.5], ["I", "24e", 0.2443, 0, 0]], "relaxed_in": "r²SCAN+U (U = 1 eV on Ce)", "starting_structure": "a calculated one from the Materials Project"}, "ground_state": {"method": "r²SCAN+U", "program": "dft", "energy_above_hull_meV_per_atom": 8, "magnetic_order": "ferromagnetic", "kind_of_order_is_decided_in_this_method": false}, "notes_on_the_results": {"notes": ["Every transition is moved up by 1.96 eV, which makes the least direct gap 4.04 eV, as in HSE06. That is also its band gap.", "The transition across r²SCAN+U's least direct gap, at L, is forbidden or nearly so: its Kane energy 2|p|²/m is under 0.01 eV. The first transition at that point whose mean Kane energy is 1 eV or more lies 2.01 eV higher.", "Direct absorption that is under 1 per μm, but can still matter in a thick piece, begins at the least direct gap of 4.04 eV.", "Up to 11 eV, the mean ε₂, smoothed by 0.1 eV, has peaks of 4.4 at 6.3 eV, 6.5 at 8.5 eV and 5.3 at 9.4 eV.", "The remaining notes are on the crystal's structure and ground state.", "The competing phase LiI in space group P6_3mc has its ions in tetrahedra, and isn't the usual form, which is rock salt.", "The magnetic order is undecided, since the lowest states are too close to rank with confidence. The spins lie 8.6 Å or more apart and hardly couple, so they would be paramagnetic at all but the lowest temperatures."]}, "run_times": {"this_property": ["HSE06 single point with band energies (10 atoms, 16 k-points, bands at 2 k-points, spin-polarised): 90 s on 16 vCPUs (Intel Xeon).", "r²SCAN+U single point with independent-particle optics, 2 runs (10 atoms, 128 k-points, spin-polarised): 81 s (1 k-point for the optics, 36 empty bands) and 18 min (87 empty bands, k·p interpolation between the k-points) on 4 vCPUs (Intel Xeon).", "Together these used 1.7 vCPU-hours."]}}